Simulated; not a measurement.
{"formula": "SrBi2Nb2O9", "space_group": "Cmc2_1", "property": "relaxed structure and ground state", "method": {"name": "BEEF-vdW", "program": "VASP 6.6.1", "in_general": "The crystal is relaxed with density functional theory in VASP, a plane-wave PAW code, using BEEF-vdW, a nonlocal van der Waals functional that was trained on molecules, solids and surfaces, with spin. DFT starts from a learned potential's guess (PET-MAD or PET-OMat) where that lies near the starting structure, and from the starting structure too where the guess goes far. A few collinear magnetic orders are tried wherever a moment survives, and the relaxation keeps the starting symmetry unless such an order lowers it. All this is at 0 K, for perfectly ordered crystals, without zero-point energy, spin–orbit coupling or a Hubbard U. VASP gives the energies, forces and stresses, and our own optimiser moves the atoms and the cell, with the stress corrected for the finite cutoff.", "caveats": ["Spin–orbit coupling, which is left out, may narrow this gap. In our tests on 266 insulators with bismuth, pooled over methods from PBE and r²SCAN to hybrids and G₀W₀, it took 0.45 eV off the gap in the median, and up to 1.7."]}, "structure": {"cell": {"a": 25.349, "b": 5.655, "c": 5.708}, "sites": [["Sr", "4a", 0, 0.2493, 0], ["Bi", "8b", 0.1999, 0.2182, 0.085], ["Nb", "8b", 0.0824, 0.2518, 0.4968], ["O", "4a", 0, 0.3016, 0.4507], ["O", "8b", 0.0663, 0.0239, 0.7305], ["O", "8b", 0.0849, 0.4759, 0.1884], ["O", "8b", 0.1545, 0.1807, 0.4547], ["O", "8b", 0.2496, 0.4801, 0.2873]], "relaxed_in": "BEEF-vdW", "starting_structure": "a calculated one from the Materials Project", "before_relaxation": {"space_group": "Cmc2_1", "cell": {"a": 25.405, "b": 5.648, "c": 5.688}, "sites": [["Sr", "4a", 0, 0.2484, 0], ["Bi", "8b", 0.2003, 0.2138, 0.0822], ["Nb", "8b", 0.0827, 0.2513, 0.4919], ["O", "4a", 0, 0.3065, 0.4506], ["O", "8b", 0.0653, 0.0242, 0.7326], ["O", "8b", 0.0863, 0.471, 0.1856], ["O", "8b", 0.1551, 0.1689, 0.4544], ["O", "8b", 0.2493, 0.4784, 0.291]]}}, "values": {"volume_Å3_per_atom": 14.61, "density_g_per_cm3": 6.78, "formation_energy_eV_per_atom": -2.317, "band_gap_eV": 2.81, "least_direct_gap_eV": 2.81, "magnetic_order": "none"}, "notes_on_the_results": {"notes": ["Relaxed SrBi₂Nb₂O₉: space group Cmc2_1, 28 atoms in the primitive cell, 14.61 Å³ per atom, 6.78 g/cm³", "Neighbours: Sr has 12 O (8 at 2.56 to 2.73 and 4 at 3.13 to 3.20 Å) [distorted SrO₁₂ cuboctahedron]. Bi has 6 O at 2.19 to 2.72 Å. Nb has 6 O at 1.89 to 2.22 Å [NbO₆ octahedron, uneven bonds, angles 80 to 102°]. O1 has 2 Nb at 2.12 Å (159° apart) and 4 Sr (2 at 2.56 to 2.59 and 2 at 3.13 to 3.15 Å). O2 has 2 Nb at 1.90 and 2.22 Å (157° apart) and 2 Sr at 2.61 and 2.63 Å. O3 has 2 Nb at 1.89 and 2.17 Å (161° apart) and 2 Sr at 2.73 and 3.20 Å. O4 has 1 Nb at 1.89 Å and 2 Bi at 2.41 and 2.64 Å. O5 has 4 Bi (3 at 2.19 to 2.41 and 1 at 2.72 Å). The shortest Sr–Nb distance is 3.51 Å, Bi–Bi 3.77 Å and Bi–Nb 3.80 Å.", "Formation energy: −2.317 eV per atom, from fcc Sr (space group Fm-3m), rhombohedral Bi (space group R-3m), bcc Nb (space group Im-3m) and O₂ molecules.", "Magnetism: no moments survive from a start with parallel spins.", "Band gap (BEEF-vdW): 2.81 eV, direct, at the zone-boundary point k = (1, 0, 0). The conduction bands are as low at Γ, to within 0.01 eV. Spin–orbit coupling, which is left out, may narrow this gap. In our tests on 266 insulators with bismuth, pooled over methods from PBE and r²SCAN to hybrids and G₀W₀, it took 0.45 eV off the gap in the median, and up to 1.7. Here k is in the reciprocal axes of the conventional cell."]}, "run_times": {"this_calculation": ["The learned potential PET-MAD, first guess at the structure, which DFT may not use (28 atoms): 14 s on 4 vCPUs (AMD EPYC).", "VASP, BEEF-vdW single point, 2 runs (28 atoms): 5.6 min (20 k-points, spin-polarised, light settings) and 8.4 min (60 k-points) on 32 vCPUs (AMD EPYC).", "The learned potential PET-OMat, finite-difference Hessian to precondition DFT's relaxation (28 atoms): 13 s on 4 vCPUs (AMD EPYC).", "VASP, BEEF-vdW relaxation (28 atoms, 20 k-points, 5 steps): 16 min on 32 vCPUs (AMD EPYC).", "VASP, BEEF-vdW single point with band energies (28 atoms, 20 k-points, bands at 87 k-points): 16 min on 32 vCPUs (AMD EPYC).", "Together these used 25 vCPU-hours."]}}